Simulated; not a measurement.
{"material": "amorphous SiO₂/largely crystalline HfO₂ with an oxide layer of 50% Nb and 50% Tl", "family": "dipole layers between amorphous silica and largely crystalline hafnia", "design": {"dopant": "Nb", "codopant": "Tl", "share": 50}, "added_cations_1e14_per_cm2": {"Nb": 3.63, "Tl": 3.63}, "method": "Learned potentials made this structure. NEP89 quenched the two films, and PET-MAD relaxed them, and then, with every mass set to 25 u, melted the middle of the stack at 5000 K, held it at 3200 K for 4.5 ps, cooled it to 1400 K in 9 ps and then to 100 K, and relaxed it. r²SCAN at 500 eV (PAW, Γ point, dipole correction) then relaxed it for up to 12 steps, towards 0.12 eV/Å. Atoms tagged 0 stayed where the potentials put them, and those tagged 2 moved as one body. The undoped stacks' and crystalline oxides' values were calculated beforehand in the DFT code, with the same PAW files. A threshold shift is the vacuum step of a blank, which is the same stack with a layer of HfO₂, less this stack's.", "check_against_measurements": "This method missed its check: for six elements, differences between mean shifts were 0.32 V off, where 0.25 was allowed and predicting no change gives 0.44. That supports a large change's direction, and not its size. The other quantities are unchecked. No measured shift was compared for Nb. No measured shift was compared for Tl.", "limits": "There is no silicon channel, gate metal or fixed charge, and the layer was put at the interface by hand. The potentials have no explicit long-range electrostatics. PET-MAD's energies favour large dipoles more than r²SCAN's do, so it probably exaggerates differences between layers. The slab's free faces can set its gap. The melt's height is fixed by an assumed volume for each oxide, which the added thickness mostly repeats.", "note": "This is one small glass. Its step scatters from glass to glass by 0.6 to 1.2 V, depending on the layer, so only the mean of many is a prediction. A state's shares are as the DFT code divides it among the atoms, and another division would give other shares.", "zero_of_the_shifts": "The blank only adds HfO₂ to HfO₂, which should shift nothing, yet its vacuum step lies 0.26 ± 0.05 V from that of the stack with no layer, for an unknown cause. So the zero of these shifts is unsure by about that much, and those from the blank were mostly more negative than the measured ones.", "threshold_shift_of_all_cells_V": {"mean": -0.577, "standard_error": 0.077, "cells": 125, "mean_from_the_stack_with_no_layer": -0.313}, "r2SCAN": {"vacuum_step_hafnia_less_silica_eV": -0.844, "slab_gap_eV": 3.153, "highest_filled_state_shares": {"O": 0.83, "Si": 0.01, "Hf": 0.04, "Nb": 0.01, "Tl": 0.12}, "lowest_empty_state_shares": {"O": 0.32, "Si": 0.0, "Hf": 0.04, "Nb": 0.62, "Tl": 0.02}, "threshold_shift_V": -0.657, "largest_force_left_eV_per_angstrom": 0.431, "dopants": {"Nb": {"effective_coordination_number": 4.74, "oxygen_bond_angstrom": 1.923, "share_of_its_oxygens_on_Si": 0.26, "share_of_its_oxygens_on_Hf": 0.58}, "Tl": {"effective_coordination_number": 3.97, "oxygen_bond_angstrom": 2.7, "share_of_its_oxygens_on_Si": 0.57, "share_of_its_oxygens_on_Hf": 0.21}}, "Si_O_Si_bridges": 44, "oxygens_on_one_Si": 8, "O_O_bonds": 0}, "structure_from_the_learned_potentials": {"cell_angstrom": [10.5, 10.5, 30.0], "elements": "O Si O O O O Si O O O Si O O O Si O O Si O Si O Si O O O Si O Si Si O Si Si O O O O Si O O O O O Si O O O O O Si Si Si Si O O O O O O O O Si O O Si Si Si O O Si O Si O O Hf O Hf Hf Hf Hf O Hf O Hf Hf O O Hf O Hf O Hf O Hf O O Hf O O O Hf O Hf O O O O O O O O O O Hf O O O O O O O O O O O Hf Hf Hf O Hf O O Hf O O O O Hf O Hf O Hf O O O O O O Nb Nb O Tl O Tl O O O O O Nb O Nb Tl Tl O", "tags": "01010000100110100100010101110100001000111101111011010101101111101001001111221122122112121211222211111221222112212122211112221221111212111222212111111111111111111111", "positions_angstrom": [[2.121, 7.28, 5.468], [6.365, 8.695, 10.156], [10.264, 1.556, 8.203], [4.654, 4.727, 16.488], [2.691, 8.242, 7.958], [8.355, 8.876, 7.023], [4.831, 10.38, 6.352], [0.05, 10.174, 6.242], [7.722, 9.65, 12.974], [6.27, 8.581, 8.591], [0.687, 0.964, 6.98], [3.614, 0.777, 10.14], [1.496, 2.556, 10.093], [10.127, 7.461, 5.839], [1.833, 6.42, 11.528], [0.096, 8.623, 8.255], [5.405, 4.219, 6.618], [6.108, 5.693, 10.232], [1.073, 3.748, 7.808], [0.381, 2.865, 8.962], [3.674, 9.359, 5.774], [9.463, 2.11, 12.578], [3.021, 3.514, 5.945], [9.536, 8.45, 11.519], [0.8, 4.905, 5.484], [4.634, 6.064, 15.59], [8.403, 3.187, 11.899], [2.943, 0.944, 13.152], [0.868, 6.426, 6.052], [7.241, 4.569, 10.108], [1.425, 3.586, 6.233], [3.498, 0.993, 8.575], [4.831, 1.484, 5.878], [4.603, 10.494, 7.944], [7.536, 9.77, 10.457], [6.742, 6.724, 6.861], [9.913, 8.779, 6.793], [4.023, 2.496, 8.177], [4.573, 0.617, 12.694], [1.986, 4.798, 11.396], [6.417, 9.471, 15.295], [9.662, 3.672, 9.626], [6.857, 8.356, 7.105], [5.196, 5.401, 11.551], [3.225, 7.001, 12.128], [0.352, 2.933, 12.398], [6.736, 7.161, 10.558], [1.055, 6.288, 7.671], [4.636, 6.442, 12.685], [8.692, 4.298, 10.731], [1.317, 7.613, 8.561], [9.57, 6.963, 12.216], [0.813, 2.128, 5.83], [0.647, 6.746, 12.595], [2.126, 0.716, 7.722], [2.506, 10.168, 12.126], [2.85, 2.441, 12.407], [6.137, 9.443, 6.109], [9.442, 0.702, 11.711], [1.508, 7.161, 10.109], [3.972, 10.296, 11.371], [9.143, 1.933, 14.112], [5.681, 7.618, 13.081], [5.452, 5.758, 7.231], [8.643, 9.796, 11.638], [3.242, 7.932, 6.44], [4.287, 6.706, 6.625], [4.954, 9.136, 10.838], [4.372, 2.923, 6.634], [5.309, 5.519, 8.838], [1.708, 3.208, 11.57], [9.294, 5.711, 11.207], [6.45, 1.664, 18.14], [7.903, 5.966, 19.018], [2.576, 3.423, 22.511], [4.327, 4.837, 22.997], [2.723, 8.404, 20.487], [9.511, 3.166, 20.369], [4.326, 10.084, 23.01], [6.081, 5.949, 22.716], [5.937, 8.386, 20.415], [9.575, 3.419, 22.515], [0.826, 4.834, 22.997], [0.82, 0.604, 19.301], [6.988, 3.294, 15.715], [2.576, 0.697, 22.714], [9.678, 8.416, 20.45], [4.325, 8.71, 24.482], [6.036, 8.608, 17.126], [7.822, 3.462, 24.469], [4.252, 0.722, 18.455], [6.508, 4.346, 18.591], [9.577, 2.168, 24.098], [2.576, 8.671, 22.527], [4.323, 3.465, 24.467], [0.828, 10.083, 23.01], [9.611, 4.592, 18.903], [0.816, 9.858, 20.894], [0.821, 8.474, 16.612], [0.842, 5.741, 19.346], [5.832, 9.828, 18.918], [7.828, 4.835, 23.0], [0.826, 6.269, 24.527], [7.882, 7.328, 20.52], [4.327, 1.026, 24.527], [6.074, 3.425, 22.512], [6.074, 8.672, 22.527], [9.585, 1.656, 18.838], [7.806, 4.644, 20.817], [0.827, 1.025, 24.528], [0.829, 3.463, 24.467], [2.477, 9.681, 18.768], [2.577, 7.416, 24.106], [2.408, 1.688, 18.687], [7.832, 6.269, 24.53], [9.576, 0.692, 22.719], [6.079, 0.697, 22.716], [7.85, 9.503, 17.496], [2.235, 4.402, 18.788], [0.923, 7.281, 20.735], [9.812, 7.105, 18.812], [9.578, 5.947, 22.712], [9.575, 8.668, 22.525], [4.326, 6.27, 24.526], [6.061, 3.392, 20.421], [7.825, 10.082, 23.012], [6.077, 2.173, 24.097], [0.794, 4.565, 20.926], [2.671, 3.203, 20.29], [7.699, 2.087, 20.465], [8.926, 8.593, 15.275], [2.577, 2.173, 24.096], [7.936, 9.862, 20.751], [2.575, 5.949, 22.711], [4.33, 4.416, 20.892], [4.247, 9.815, 20.903], [7.88, 0.513, 19.077], [7.827, 1.024, 24.532], [9.578, 7.415, 24.106], [0.827, 8.71, 24.482], [6.078, 7.418, 24.108], [4.32, 7.292, 20.528], [7.822, 8.709, 24.483], [3.348, 6.994, 16.025], [4.163, 9.422, 16.978], [5.949, 7.003, 15.723], [4.344, 2.035, 16.886], [5.858, 3.242, 17.068], [2.559, 8.277, 17.202], [0.829, 2.108, 20.635], [5.932, 2.834, 13.166], [8.294, 6.749, 17.025], [9.161, 4.455, 15.094], [4.519, 2.09, 19.951], [2.336, 0.943, 14.589], [4.423, 5.572, 14.045], [2.352, 7.122, 18.611], [8.478, 6.879, 13.394], [9.316, 8.308, 17.046], [6.243, 7.238, 18.614], [7.175, 8.304, 14.133], [0.089, 0.758, 15.588], [2.288, 3.357, 16.366], [9.882, 9.619, 18.753]]}, "structure_after_r2SCAN": {"cell_angstrom": [10.5, 10.5, 30.0], "elements": "O Si O O O O Si O O O Si O O O Si O O Si O Si O Si O O O Si O Si Si O Si Si O O O O Si O O O O O Si O O O O O Si Si Si Si O O O O O O O O Si O O Si Si Si O O Si O Si O O Hf O Hf Hf Hf Hf O Hf O Hf Hf O O Hf O Hf O Hf O Hf O O Hf O O O Hf O Hf O O O O O O O O O O Hf O O O O O O O O O O O Hf Hf Hf O Hf O O Hf O O O O Hf O Hf O Hf O O O O O O Nb Nb O Tl O Tl O O O O O Nb O Nb Tl Tl O", "tags": "01010000100110100100010101110100001000111101111011010101101111101001001111221122122112121211222211111221222112212122211112221221111212111222212111111111111111111111", "positions_angstrom": [[2.121, 7.28, 5.468], [6.218, 8.626, 10.17], [10.264, 1.556, 8.203], [4.008, 3.874, 16.41], [2.691, 8.242, 7.958], [8.355, 8.876, 7.023], [4.831, 10.38, 6.352], [0.05, 10.174, 6.242], [7.646, 9.576, 13.206], [6.27, 8.581, 8.591], [0.687, 0.964, 6.98], [3.6, 0.776, 10.133], [1.473, 2.543, 10.105], [10.127, 7.461, 5.839], [1.786, 6.396, 11.55], [0.096, 8.623, 8.255], [5.405, 4.219, 6.618], [6.014, 5.614, 10.29], [1.073, 3.748, 7.808], [0.381, 2.865, 8.962], [3.674, 9.359, 5.774], [9.357, 2.117, 12.631], [3.021, 3.514, 5.945], [9.386, 8.465, 11.572], [0.8, 4.905, 5.484], [3.962, 5.371, 15.742], [8.414, 3.263, 11.931], [2.962, 0.944, 13.128], [0.868, 6.426, 6.052], [7.205, 4.555, 10.122], [1.425, 3.586, 6.233], [3.498, 0.993, 8.575], [4.831, 1.484, 5.878], [4.603, 10.494, 7.944], [7.294, 9.733, 10.649], [6.742, 6.724, 6.861], [9.913, 8.779, 6.793], [4.023, 2.496, 8.177], [4.564, 0.578, 12.638], [1.828, 4.764, 11.435], [6.08, 8.716, 15.518], [9.645, 3.662, 9.62], [6.857, 8.356, 7.105], [5.093, 5.219, 11.582], [3.19, 6.865, 12.212], [0.336, 2.748, 12.442], [6.571, 7.11, 10.62], [1.055, 6.288, 7.671], [4.513, 6.147, 12.829], [8.674, 4.32, 10.714], [1.317, 7.613, 8.561], [9.506, 6.949, 12.194], [0.813, 2.128, 5.83], [0.588, 6.804, 12.567], [2.126, 0.716, 7.722], [2.449, 10.191, 12.114], [2.85, 2.446, 12.412], [6.137, 9.443, 6.109], [9.222, 0.685, 11.81], [1.535, 7.146, 10.11], [3.902, 10.26, 11.344], [8.979, 1.913, 14.154], [5.652, 7.176, 13.315], [5.452, 5.758, 7.231], [8.444, 9.764, 11.784], [3.242, 7.932, 6.44], [4.287, 6.706, 6.625], [4.767, 9.025, 10.795], [4.372, 2.923, 6.634], [5.309, 5.519, 8.838], [1.652, 3.16, 11.603], [9.286, 5.758, 11.104], [6.011, 1.292, 18.701], [7.37, 5.402, 19.305], [2.096, 2.867, 22.786], [3.846, 4.281, 23.271], [2.217, 7.802, 20.753], [9.037, 2.599, 20.663], [3.845, 9.528, 23.285], [5.6, 5.393, 22.991], [5.467, 7.83, 20.706], [9.094, 2.863, 22.79], [0.345, 4.279, 23.271], [0.332, 0.043, 19.639], [6.526, 2.519, 16.093], [2.095, 0.141, 22.989], [9.208, 7.813, 20.746], [3.844, 8.155, 24.757], [5.682, 7.866, 17.372], [7.342, 2.906, 24.744], [3.715, -0.006, 19.019], [5.909, 3.841, 18.804], [9.096, 1.612, 24.373], [2.095, 8.115, 22.801], [3.842, 2.909, 24.742], [0.347, 9.527, 23.285], [9.101, 4.022, 19.165], [0.345, 9.261, 21.188], [0.375, 8.069, 16.972], [0.35, 5.134, 19.582], [5.436, 9.243, 19.152], [7.348, 4.279, 23.275], [0.345, 5.713, 24.802], [7.449, 6.735, 20.817], [3.846, 0.47, 24.802], [5.593, 2.869, 22.787], [5.593, 8.116, 22.802], [9.114, 1.09, 19.131], [7.287, 4.082, 21.049], [0.346, 0.469, 24.803], [0.348, 2.908, 24.742], [2.015, 9.084, 19.046], [2.096, 6.86, 24.381], [1.924, 1.101, 19.078], [7.351, 5.713, 24.805], [9.095, 0.136, 22.994], [5.598, 0.141, 22.991], [7.432, 9.119, 17.692], [1.742, 3.805, 19.07], [0.419, 6.681, 20.983], [9.315, 6.535, 18.991], [9.097, 5.391, 22.987], [9.094, 8.113, 22.8], [3.846, 5.714, 24.801], [5.593, 2.762, 20.648], [7.344, 9.526, 23.287], [5.596, 1.617, 24.372], [0.295, 4.003, 21.19], [2.191, 2.643, 20.597], [7.289, 1.502, 20.885], [8.651, 8.13, 15.532], [2.096, 1.618, 24.371], [7.432, 9.272, 21.047], [2.094, 5.393, 22.986], [3.874, 3.821, 21.152], [3.755, 9.298, 21.081], [7.38, -0.017, 19.418], [7.346, 0.468, 24.807], [9.097, 6.859, 24.381], [0.346, 8.154, 24.757], [5.598, 6.862, 24.382], [3.833, 6.757, 20.927], [7.341, 8.153, 24.758], [2.531, 6.139, 16.139], [3.719, 8.546, 17.264], [5.164, 6.266, 16.279], [3.91, 1.258, 17.352], [5.293, 2.604, 17.362], [2.113, 7.547, 17.408], [0.322, 1.525, 20.98], [5.924, 2.746, 13.401], [7.574, 6.498, 17.329], [8.792, 3.657, 15.797], [4.003, 1.453, 20.375], [2.428, 0.895, 14.59], [4.083, 5.205, 14.094], [1.902, 6.501, 18.905], [8.426, 6.763, 13.359], [8.862, 7.886, 17.397], [5.713, 6.644, 19.033], [7.152, 8.076, 14.218], [0.068, -0.104, 14.905], [1.804, 2.475, 16.607], [9.392, 9.05, 19.086]]}, "run_times": ["melt and quench of 2 cells with the learned potential PET-MAD, 64 runs (164 atoms): 2,164 to 11,485 s each on 4 vCPUs (AMD EPYC, Intel Xeon).", "r²SCAN relaxation, 126 runs (164 atoms): 118 to 1,470 s each on 16 vCPUs (AMD EPYC, Intel Xeon).", "HSE06 single point, 4 runs (164 atoms): 446 to 1,003 s each on 16 vCPUs (AMD EPYC, Intel Xeon)."]}